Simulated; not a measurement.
{"material": "amorphous SiO₂/largely crystalline HfO₂ with an oxide layer of 75% B and 25% Ag", "family": "dipole layers between amorphous silica and largely crystalline hafnia", "design": {"dopant": "Ag", "codopant": "B", "share": 75}, "added_cations_1e14_per_cm2": {"Ag": 1.81, "B": 5.44}, "method": "Learned potentials made this structure. NEP89 quenched the two films, and PET-MAD relaxed them, and then, with every mass set to 25 u, melted the middle of the stack at 5000 K, held it at 3200 K for 4.5 ps, cooled it to 1400 K in 9 ps and then to 100 K, and relaxed it. r²SCAN at 500 eV (PAW, Γ point, dipole correction) then relaxed it for up to 12 steps, towards 0.12 eV/Å. Atoms tagged 0 stayed where the potentials put them, and those tagged 2 moved as one body. The undoped stacks' and crystalline oxides' values were calculated beforehand in the DFT code, with the same PAW files. A threshold shift is the vacuum step of a blank, which is the same stack with a layer of HfO₂, less this stack's.", "check_against_measurements": "This method missed its check: for six elements, differences between mean shifts were 0.32 V off, where 0.25 was allowed and predicting no change gives 0.44. That supports a large change's direction, and not its size. The other quantities are unchecked. No measured shift was compared for Ag. No measured shift was compared for B.", "limits": "There is no silicon channel, gate metal or fixed charge, and the layer was put at the interface by hand. The potentials have no explicit long-range electrostatics. PET-MAD's energies favour large dipoles more than r²SCAN's do, so it probably exaggerates differences between layers. The slab's free faces can set its gap. The melt's height is fixed by an assumed volume for each oxide, which the added thickness mostly repeats.", "note": "This is one small glass. Its step scatters from glass to glass by 0.6 to 1.2 V, depending on the layer, so only the mean of many is a prediction. A state's shares are as the DFT code divides it among the atoms, and another division would give other shares.", "zero_of_the_shifts": "The blank only adds HfO₂ to HfO₂, which should shift nothing, yet its vacuum step lies 0.26 ± 0.05 V from that of the stack with no layer, for an unknown cause. So the zero of these shifts is unsure by about that much, and those from the blank were mostly more negative than the measured ones.", "threshold_shift_of_all_cells_V": {"mean": -0.613, "standard_error": 0.095, "cells": 127, "mean_from_the_stack_with_no_layer": -0.352}, "r2SCAN": {"vacuum_step_hafnia_less_silica_eV": -1.522, "slab_gap_eV": 3.601, "highest_filled_state_shares": {"O": 0.43, "Si": 0.0, "Hf": 0.04, "Ag": 0.53, "B": 0.0}, "lowest_empty_state_shares": {"O": 0.44, "Si": 0.01, "Hf": 0.09, "Ag": 0.44, "B": 0.02}, "threshold_shift_V": 0.245, "largest_force_left_eV_per_angstrom": 0.85, "dopants": {"Ag": {"effective_coordination_number": 3.71, "oxygen_bond_angstrom": 2.402, "share_of_its_oxygens_on_Si": 0.12, "share_of_its_oxygens_on_Hf": 0.88}, "B": {"effective_coordination_number": 2.97, "oxygen_bond_angstrom": 1.368, "share_of_its_oxygens_on_Si": 0.41, "share_of_its_oxygens_on_Hf": 0.53}}, "Si_O_Si_bridges": 43, "oxygens_on_one_Si": 10, "O_O_bonds": 0}, "structure_from_the_learned_potentials": {"cell_angstrom": [10.5, 10.5, 29.0], "elements": "O O O O O O Si O Si Si Si O O O O O Si Si Si O O O O O O Si Si Si O O O Si O O O O Si O O O O Si O O O O Si Si O O Si Si O O Si O O O O O Si Si Si Si O O O Si O O O Si O O Hf O O Hf Hf Hf O O O Hf O O O O Hf O O O Hf O O Hf O O O O Hf O Hf O O Hf O O O O O O Hf Hf Hf O Hf Hf O O O Hf Hf O Hf O O O Hf O Hf O O O O O O O O Hf Hf O O Hf Ag B O B B O Ag B O O O O B O O O B O", "tags": "010001100100101110101101100111011110100001101111011100001100000110101010222211121121122122122121222111221222211122111111122211121211212121222211111111111111111111", "positions_angstrom": [[2.609, 7.785, 8.443], [5.842, 5.832, 11.466], [5.663, 5.964, 8.66], [4.306, 8.141, 6.495], [8.296, 1.01, 6.332], [7.302, 7.821, 12.223], [10.199, 9.991, 13.469], [8.242, 5.737, 7.655], [5.286, 4.387, 8.594], [9.264, 4.082, 11.713], [10.488, 8.053, 6.609], [6.395, 3.799, 7.584], [2.149, 2.991, 13.072], [2.153, 3.563, 5.875], [5.523, 3.656, 9.993], [1.171, 9.821, 9.587], [2.291, 4.27, 12.052], [8.825, 5.439, 6.169], [1.309, 8.227, 9.296], [3.838, 4.085, 7.932], [4.925, 0.786, 10.607], [3.836, 4.449, 11.821], [0.274, 1.742, 6.165], [5.043, 9.898, 17.673], [5.876, 10.001, 12.682], [6.728, 1.001, 6.662], [0.624, 3.317, 6.409], [4.472, 0.056, 12.005], [7.792, 6.882, 9.909], [9.762, 0.855, 10.967], [6.477, 1.127, 8.29], [5.888, 0.128, 9.472], [1.92, 5.65, 12.845], [7.083, 9.89, 10.418], [6.024, 3.312, 12.518], [6.797, 8.0, 7.679], [0.708, 3.469, 9.555], [1.538, 8.068, 6.091], [9.853, 0.628, 8.359], [2.889, 5.972, 6.42], [6.051, 10.086, 6.238], [2.044, 8.613, 12.096], [1.188, 1.928, 9.714], [4.785, 4.361, 5.515], [3.822, 1.03, 13.092], [1.733, 4.256, 10.517], [3.256, 2.237, 14.008], [0.242, 0.626, 9.691], [9.567, 6.902, 5.871], [9.743, 3.853, 10.178], [7.255, 9.421, 12.02], [7.304, 6.47, 11.385], [9.976, 4.324, 5.839], [4.895, 9.647, 8.559], [7.15, 6.618, 8.472], [6.222, 2.207, 5.678], [0.654, 9.444, 12.288], [1.59, 7.643, 10.81], [7.487, 4.775, 5.406], [0.604, 3.731, 7.963], [3.409, 4.463, 6.398], [5.507, 8.925, 7.241], [6.265, 3.812, 5.964], [5.341, 4.299, 11.452], [3.368, 9.441, 11.595], [0.049, 7.833, 8.261], [10.165, 1.138, 13.328], [2.859, 7.511, 6.859], [8.249, 5.288, 11.915], [9.984, 9.557, 6.26], [8.558, 9.821, 12.971], [9.77, 0.587, 6.752], [8.734, 3.662, 21.58], [1.741, 8.913, 21.587], [6.984, 10.326, 22.066], [3.484, 1.267, 23.594], [4.995, 1.939, 18.062], [1.768, 9.136, 19.405], [1.525, 3.673, 19.476], [5.236, 2.414, 23.168], [8.965, 4.631, 17.907], [7.088, 2.19, 19.492], [3.49, 8.958, 23.545], [2.216, 8.646, 15.48], [10.493, 4.486, 12.669], [1.737, 6.191, 21.778], [6.987, 6.517, 23.59], [10.403, 4.98, 19.99], [6.986, 5.076, 22.064], [1.737, 3.663, 21.583], [4.967, 4.698, 17.773], [5.239, 3.66, 21.581], [3.485, 10.326, 22.069], [6.952, 4.735, 19.937], [8.736, 8.911, 21.584], [7.726, 4.427, 16.242], [10.488, 6.517, 23.592], [5.235, 0.939, 21.78], [6.986, 1.268, 23.59], [0.054, 10.162, 19.987], [8.665, 3.451, 19.512], [6.272, 0.128, 15.89], [8.735, 2.414, 23.165], [3.487, 3.709, 23.539], [3.503, 4.615, 19.899], [1.738, 7.662, 23.17], [1.736, 0.941, 21.779], [10.486, 1.269, 23.592], [3.488, 6.515, 23.59], [1.64, 5.218, 18.091], [8.584, 10.32, 17.906], [2.023, 9.887, 17.488], [10.486, 10.328, 22.068], [3.486, 5.076, 22.064], [8.876, 9.082, 19.392], [3.997, 9.706, 15.579], [5.357, 3.592, 19.36], [3.312, 1.054, 17.265], [6.904, 9.81, 19.838], [10.42, 6.831, 16.305], [2.321, 2.252, 18.365], [5.237, 7.663, 23.166], [1.736, 2.414, 23.168], [10.485, 8.959, 23.543], [3.556, 6.061, 18.055], [3.493, 10.191, 19.932], [7.045, 6.203, 16.806], [8.736, 0.938, 21.777], [10.258, 6.147, 18.183], [5.234, 8.911, 21.581], [5.06, 8.884, 19.476], [7.754, 2.484, 16.918], [5.237, 6.188, 21.775], [10.377, 2.484, 19.31], [6.984, 8.96, 23.54], [2.932, 7.125, 16.496], [6.986, 3.71, 23.542], [0.19, 7.858, 19.09], [10.483, 3.71, 23.539], [10.486, 5.078, 22.065], [8.737, 7.663, 23.169], [8.737, 6.19, 21.778], [8.236, 7.287, 18.558], [6.897, 0.965, 17.817], [7.494, 1.322, 14.345], [9.596, 1.535, 12.145], [3.306, 7.668, 19.317], [5.734, 3.44, 13.866], [10.047, 6.137, 15.196], [6.746, 3.761, 14.67], [0.071, 0.926, 17.569], [5.16, 9.949, 16.237], [0.333, 9.543, 14.88], [9.28, 5.021, 15.226], [8.752, 2.626, 12.21], [5.803, 7.261, 18.525], [7.018, 6.89, 17.962], [2.766, 1.72, 15.466], [0.066, 6.547, 13.98], [4.485, 3.244, 14.365], [0.616, 5.612, 13.171], [2.462, 8.153, 13.595]]}, "structure_after_r2SCAN": {"cell_angstrom": [10.5, 10.5, 29.0], "elements": "O O O O O O Si O Si Si Si O O O O O Si Si Si O O O O O O Si Si Si O O O Si O O O O Si O O O O Si O O O O Si Si O O Si Si O O Si O O O O O Si Si Si Si O O O Si O O O Si O O Hf O O Hf Hf Hf O O O Hf O O O O Hf O O O Hf O O Hf O O O O Hf O Hf O O Hf O O O O O O Hf Hf Hf O Hf Hf O O O Hf Hf O Hf O O O Hf O Hf O O O O O O O O Hf Hf O O Hf Ag B O B B O Ag B O O O O B O O O B O", "tags": "010001100100101110101101100111011110100001101111011100001100000110101010222211121121122122122121222111221222211122111111122211121211212121222211111111111111111111", "positions_angstrom": [[2.609, 7.785, 8.443], [5.704, 6.0, 11.43], [5.663, 5.964, 8.66], [4.306, 8.141, 6.495], [8.296, 1.01, 6.332], [7.33, 7.824, 12.227], [9.945, 10.03, 13.38], [8.242, 5.737, 7.655], [5.286, 4.387, 8.594], [9.023, 3.957, 11.645], [10.488, 8.053, 6.609], [6.395, 3.799, 7.584], [1.992, 2.949, 12.781], [2.153, 3.563, 5.875], [5.418, 3.74, 10.05], [1.175, 9.832, 9.572], [2.117, 4.358, 11.965], [8.825, 5.439, 6.169], [1.295, 8.234, 9.274], [3.838, 4.085, 7.932], [4.814, 0.777, 10.584], [3.636, 4.735, 11.759], [0.274, 1.742, 6.165], [4.35, 10.028, 17.585], [5.637, 9.853, 12.62], [6.728, 1.001, 6.662], [0.624, 3.317, 6.409], [4.292, 0.063, 11.973], [7.773, 6.927, 9.903], [9.643, 0.8, 10.887], [6.477, 1.127, 8.29], [5.83, 0.153, 9.468], [1.548, 5.58, 12.878], [6.986, 9.9, 10.421], [5.796, 3.524, 12.574], [6.797, 8.0, 7.679], [0.591, 3.468, 9.548], [1.538, 8.068, 6.091], [9.853, 0.628, 8.359], [2.889, 5.972, 6.42], [6.051, 10.086, 6.238], [1.802, 8.616, 12.062], [1.127, 1.952, 9.779], [4.785, 4.361, 5.515], [3.782, 1.109, 13.078], [1.544, 4.387, 10.451], [2.996, 2.285, 13.875], [0.22, 0.621, 9.693], [9.567, 6.902, 5.871], [9.595, 3.767, 10.131], [7.074, 9.403, 11.998], [7.221, 6.495, 11.351], [9.976, 4.324, 5.839], [4.895, 9.647, 8.559], [7.15, 6.618, 8.472], [6.222, 2.207, 5.678], [0.356, 9.37, 12.219], [1.48, 7.623, 10.778], [7.487, 4.775, 5.406], [0.604, 3.731, 7.963], [3.409, 4.463, 6.398], [5.507, 8.925, 7.241], [6.265, 3.812, 5.964], [5.152, 4.483, 11.46], [3.09, 9.54, 11.629], [0.049, 7.833, 8.261], [10.031, 1.164, 13.213], [2.859, 7.511, 6.859], [8.033, 5.189, 11.784], [9.984, 9.557, 6.26], [8.291, 9.956, 12.977], [9.77, 0.587, 6.752], [7.939, 3.816, 21.396], [0.946, 9.067, 21.403], [6.19, 10.481, 21.881], [2.69, 1.421, 23.41], [4.212, 2.025, 18.064], [0.985, 9.272, 19.223], [0.726, 3.788, 19.297], [4.441, 2.568, 22.984], [8.292, 4.841, 17.669], [6.25, 2.27, 19.663], [2.695, 9.112, 23.361], [1.788, 8.715, 15.37], [10.168, 4.291, 12.721], [0.943, 6.345, 21.593], [6.192, 6.672, 23.405], [9.641, 5.127, 19.797], [6.191, 5.231, 21.88], [0.942, 3.817, 21.398], [4.248, 4.74, 17.594], [4.444, 3.814, 21.397], [2.691, 10.48, 21.884], [6.191, 4.896, 19.723], [7.941, 9.065, 21.399], [6.936, 4.565, 16.204], [9.693, 6.672, 23.407], [4.44, 1.094, 21.595], [6.192, 1.422, 23.406], [-0.708, 10.305, 19.8], [7.84, 3.582, 19.258], [5.647, 0.427, 15.927], [7.94, 2.569, 22.981], [2.693, 3.863, 23.355], [2.746, 4.743, 19.722], [0.944, 7.816, 22.985], [0.942, 1.095, 21.595], [9.691, 1.423, 23.408], [2.693, 6.67, 23.406], [0.922, 5.317, 17.915], [7.855, 10.503, 17.78], [1.409, 9.968, 17.317], [9.692, 10.482, 21.884], [2.692, 5.231, 21.879], [8.104, 9.202, 19.214], [3.531, 9.753, 15.416], [4.614, 3.694, 19.248], [2.613, 1.174, 17.15], [6.104, 10.0, 19.642], [9.529, 6.881, 16.12], [1.476, 2.37, 18.1], [4.442, 7.817, 22.981], [0.942, 2.568, 22.983], [9.691, 9.113, 23.359], [2.898, 6.137, 17.958], [2.708, 10.334, 19.75], [6.21, 6.346, 16.639], [7.942, 1.092, 21.593], [9.624, 6.278, 17.982], [4.44, 9.066, 21.396], [4.229, 8.975, 19.33], [6.98, 2.822, 17.399], [4.442, 6.343, 21.591], [9.582, 2.632, 19.179], [6.189, 9.114, 23.356], [2.276, 7.159, 16.4], [6.192, 3.865, 23.357], [-0.613, 8.035, 18.854], [9.689, 3.864, 23.354], [9.691, 5.232, 21.88], [7.942, 7.817, 22.984], [7.942, 6.344, 21.593], [7.326, 7.492, 18.413], [6.115, 1.053, 17.999], [7.229, 1.09, 14.393], [9.398, 1.491, 12.038], [2.498, 7.786, 19.203], [5.425, 3.371, 13.883], [9.266, 6.152, 14.998], [6.402, 3.183, 14.815], [-0.682, 1.113, 17.377], [4.586, 10.136, 16.165], [-0.036, 9.564, 14.814], [8.315, 5.2, 14.934], [8.458, 2.497, 12.054], [4.907, 7.318, 18.364], [6.166, 7.022, 17.802], [2.346, 1.785, 15.271], [-0.378, 6.392, 13.935], [4.113, 3.399, 14.274], [0.241, 5.45, 13.19], [2.144, 8.104, 13.543]]}, "run_times": ["melt and quench of 2 cells with the learned potential PET-MAD, 64 runs (162 atoms): 2,825 to 5,617 s each on 4 vCPUs (AMD EPYC, Intel Xeon).", "r²SCAN relaxation, 127 runs (162 atoms): 125 to 1,172 s each on 16 vCPUs (AMD EPYC, Intel Xeon).", "HSE06 single point, 4 runs (162 atoms): 470 to 717 s each on 16 vCPUs (AMD EPYC, Intel Xeon)."]}